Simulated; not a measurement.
{"formula": "KLiSnF4", "space_group": "P2_1/m", "property": "relaxed structure and formation energy", "method": {"name": "r²SCAN", "program": "dft", "known_error": "On oxides and halides in our tests, it missed measured formation enthalpies by 0.07 eV per atom and volumes by 1% on average. Its competing phases and elements may have used any of our builds. Put on one zero, their energies agreed within 0.13 meV per atom in nine of ten, but about one magnetic run in fifty ended in another state."}, "notes": ["A learned potential took the relaxation's first steps, and DFT finished it. No distortion of lower symmetry was looked for, except any that an order of spins or orbitals brings, so the crystal may be unstable against one.", "The values with spin–orbit coupling rest on a further run, with no atom moved. All the others leave it out.", "The hull is built from a list of measured and predicted phases of these elements, in the same method. Most of those were relaxed by a learned potential and then loosely by DFT, which in a few left the potential's cell as it was.", "A label such as F1 counts that element's sites, in the structure's order.", "The formation energy is relative to bcc K, bcc Li, grey Sn and F₂ molecules.", "Our list of phases has no other structure of this formula, so none was compared.", "The gap of a halide in r²SCAN is typically 25 to 35% too narrow, by our tests."], "values": {"formation_energy_eV_per_atom": -2.768, "energy_above_hull_meV_per_atom": 75, "cohesive_energy_eV_per_atom": 4.08, "band_gap_eV": 3.31, "gap_is_direct": false, "least_direct_gap_eV": 3.58, "density_g_per_cm3": 3.34, "volume_Å3_per_atom": 17.11, "magnetic_order": "none", "formation_energy_with_spin_orbit_eV_per_atom": -2.764, "band_gap_with_spin_orbit_eV": 3.3, "least_direct_gap_with_spin_orbit_eV": 3.57, "dimensions_of_bonding": 3, "is_polar": false, "nearest_neighbours_Å": {"Li–F": 1.8, "Sn–F": 2.07, "K–F": 2.61}, "neighbours": {"K": "8 F at 2.61 to 3.08 Å", "Li": "4 F (1 at 1.80, 2 at 1.83 and 1 at 1.87 Å) [LiF₄ tetrahedron, angles 96 to 119°]", "Sn": "4 F (1 at 2.07, 2 at 2.10 and 1 at 2.48 Å) [SnF₄, all to one side, with angles of 73, 81, 83 and 131°]", "F1": "1 Li at 1.87 Å, 1 Sn at 2.07 Å and 1 K at 2.71 Å", "F2": "1 Li at 1.80 Å, 1 Sn at 2.48 Å and 3 K (1 at 2.61 and 2 at 3.08 Å)", "F3": "1 Li at 1.83 Å, 1 Sn at 2.10 Å and 2 K at 2.71 and 2.80 Å"}, "shortest_distances_of_other_pairs_Å": {"Li–Sn": 3.06, "K–Li": 3.27, "K–Sn": 3.64, "Sn–Sn": 3.85}, "lowest_mixture_of_other_formulas": [{"formula": "KSnF3", "space_group": "P-1", "share_of_atoms": 0.714, "formation_energy_eV_per_atom": -2.711, "structure_is_from": "the Materials Project"}, {"formula": "LiF", "space_group": "Fm-3m", "share_of_atoms": 0.286, "formation_energy_eV_per_atom": -3.171, "structure_is_from": "the Materials Project"}], "energy_above_that_mixture_meV_per_atom": 75}, "structure": {"cell": {"a": 6.347, "b": 5.716, "c": 7.088, "beta": 111.3}, "sites": [["K", "2e", 0.2348, 0.25, 0.0437], ["Li", "2e", 0.5028, 0.25, 0.7266], ["Sn", "2e", 0.7841, 0.25, 0.4556], ["F", "2e", 0.4554, 0.25, 0.4505], ["F", "2e", 0.8067, 0.25, 0.8118], ["F", "4f", 0.3579, 0.5052, 0.778]], "relaxed_in": "r²SCAN", "before_relaxation": {"source": "a calculated one from the Alexandria database", "space_group": "P2_1/m", "cell": {"a": 6.214, "b": 5.919, "c": 7.272, "beta": 110.37}, "sites": [["K", "2e", 0.2366, 0.25, 0.046], ["Li", "2e", 0.493, 0.25, 0.7184], ["Sn", "2e", 0.7909, 0.25, 0.4552], ["F", "2e", 0.4462, 0.25, 0.4449], ["F", "2e", 0.8103, 0.25, 0.7975], ["F", "4f", 0.3471, 0.5037, 0.7758]]}}, "notes_on_the_results": {"notes": ["Through its 4 F, Li shares an edge with 1 Sn, and corners with 2 Sn. Through its 4 F, Sn shares an edge with 1 Li, and corners with 2 Li. That count leaves out K.", "No moments survive from a start with parallel spins.", "The band gap is indirect, from Γ to a point near k = (0.5, 0.22, −0.5). The least direct gap lies at a point near k = (0.48, 0.14, −0.51). Here k is in the reciprocal axes of the conventional cell."]}, "run_times": {"relaxation_and_ground_state": ["The learned potential PET-MAD, first guess at the structure, which DFT may not use (14 atoms): 9 s on 4 vCPUs (AMD EPYC).", "r²SCAN single point, 3 runs (14 atoms): from 6 s (24 k-points) to 26 s (160 k-points) on 4 vCPUs (Intel Xeon), summing to 42 s.", "r²SCAN relaxation (14 atoms, 36 k-points, 9 steps): 24 s on 4 vCPUs (Intel Xeon).", "r²SCAN single point with band energies, 2 runs (14 atoms, 36 k-points): 12 s (bands at 114 k-points) and 13 s (bands at 74 k-points) on 16 vCPUs (Intel Xeon).", "r²SCAN single point with band energies (14 atoms, 36 k-points, bands at 44 k-points): 12 s on 4 vCPUs (Intel Xeon).", "r²SCAN+SOC single point with band energies (14 atoms, 24 k-points, bands at 15 k-points): 9 s on 16 vCPUs (Intel Xeon).", "Together these used 15 vCPU-minutes."]}}